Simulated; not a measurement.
{"formula": "Sr2SnO4", "space_group": "Pbam", "property": "spin–orbit splittings at the band edges", "method": {"name": "r²SCAN with spin–orbit coupling", "program": "dft", "known_error": "In our tests on 11 semiconductors with no atom heavier than tellurium, r²SCAN's split-off energies were typically 5% under the measured ones (in Carrier and Wei, arXiv:cond-mat/0403409), while its gaps are usually too narrow, and its spin splittings have had only one test against measurement (Sakano et al., arXiv:1205.3005)."}, "notes": ["The bands, and so the gap, were made self-consistent with spin–orbit coupling, with no atom moved.", "The crystal has an inversion, which with time reversal keeps every level twofold, so no band's spins are split.", "Coordinates of k are in the reciprocal axes of the conventional cell.", "The remaining notes are on the crystal's structure and ground state.", "The gap in r²SCAN is typically 20 to 30% too narrow, by our tests."], "values": {"r²SCAN_gap_without_the_coupling_eV": 3.1, "r²SCAN_gap_with_the_coupling_eV": 3.1, "valence_top_at": "zone-boundary point k = (0, 0, 0.5)", "conduction_bottom_at": "Γ", "valence_spin_splitting_meV": 0, "valence_spin_splitting_coefficient_α_eV_Å": 0, "conduction_spin_splitting_meV": 0, "conduction_spin_splitting_coefficient_α_eV_Å": 0}, "measured": ["Measured on Sr2SnO4 (Cmce): optical gap 4.6 eV (roughly, at an unstated temperature, by optical absorption)."], "structure": {"cell": {"a": 6.088, "b": 10.101, "c": 3.371}, "sites": [["Sr", "4g", 0.0705, 0.3199, 0], ["Sn", "2b", 0, 0, 0.5], ["O", "4g", 0.2133, 0.0499, 0], ["O", "4h", 0.1289, 0.8154, 0.5]], "relaxed_in": "r²SCAN", "starting_structure": "a calculated one from the Alexandria database"}, "ground_state": {"method": "r²SCAN", "program": "dft", "energy_above_hull_meV_per_atom": 36, "magnetic_order": "none"}, "notes_on_the_results": {"notes": ["Without the coupling, neither edge is a threefold level that lies clear of the other bands, so no split-off energy is given.", "The remaining notes are on the crystal's structure and ground state.", "The crystal lies 36 meV per atom above another structure of this formula, one from the Materials Project in space group P4_2/ncm."]}, "run_times": {"this_property": ["r²SCAN+SOC single point with band energies (14 atoms, 48 k-points, with a search for the band edges over many further k-points): 14 s on 16 vCPUs (AMD EPYC)."]}}